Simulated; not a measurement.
{"formula": "Ti2Pd2Au3", "space_group": "C2/m", "property": "plasma frequency and Fermi velocity", "method": {"name": "r²SCAN", "program": "The DFT code and BoltzTraP2 26.3.1", "known_error": "In our tests on 28 metals, its plasma frequencies missed the measured ones by 13% in the median and were mostly too high, most of all in the magnets Fe and FeSn, at 1.7 and 2.6 times the measured."}, "notes": ["BoltzTraP2 interpolated the bands from 1378 irreducible k-points. The sums over the Fermi surface are at 300 K, without spin–orbit coupling. The plasma frequency is Drude's, unscreened. All electrons are taken to have one mean free path λ, which isn't calculated. Correlations that make electrons heavier are left out."], "structure": {"cell": {"a": 9.007, "b": 3.806, "c": 6.576, "beta": 96.77}, "sites": [["Ti", "4i", 0.4168, 0, 0.2686], ["Pd", "4i", 0.2847, 0, 0.8573], ["Au", "2a", 0, 0, 0], ["Au", "4i", 0.1381, 0, 0.431]], "relaxed_in": "r²SCAN", "starting_structure": "a calculated one from the Alexandria database"}, "values": {"plasma_frequency_eV": 2.48, "rms_fermi_velocity_1e5_m_per_s": 2.6, "resistivity_times_mean_free_path_1e-16_ohm_m2": 23.2, "lowest_plasma_frequency_eV": 1.88, "highest_plasma_frequency_eV": 3.22, "resistivity_times_mean_free_path_along_best_axis_1e-16_ohm_m2": 14.3, "resistivity_times_mean_free_path_along_worst_axis_1e-16_ohm_m2": 36.3}, "ground_state": {"method": "r²SCAN", "program": "dft", "energy_above_hull_meV_per_atom": 17, "magnetic_order": "none"}, "notes_on_the_results": {"notes": ["The plasma frequency is 3.22 eV along b, 2.13 at 4° from c and 1.88 at 4° from the normal to the bc plane, with a root mean square of 2.48. On their own k-mesh, these sums have 0.56 states per eV and atom at the Fermi level.", "The resistivity times λ is 14.3 × 10⁻¹⁶ Ω m² along b, 31.2 along c and 36.3 normal to the bc plane, with a harmonic mean of 23.2."]}, "run_times": {"this_property": ["r²SCAN single point with band energies, 5 runs (7 atoms, 400 k-points): from 10 s (bands at 208 k-points) to 19 s (bands at 1,378 k-points) on 16 vCPUs (AMD EPYC), summing to 66 s.", "BoltzTraP2, band interpolation and Boltzmann transport, 3 runs (7 atoms, 5 bands): from 4 s (208 irreducible k-points) to 12 s (1,378 irreducible k-points) on 4 vCPUs (AMD EPYC), summing to 20 s.", "Together these used 19 vCPU-minutes."]}}